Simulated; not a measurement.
{"formula": "Ba4Pd3Si", "space_group": "Pmm2", "property": "orbital make-up of the electronic states", "method": {"name": "r²SCAN, with Löwdin's projections of the states", "program": "our DFT code", "known_error": "In our tests on 61 crystals, our DFT code and VASP agreed within 0.05 eV on a centre and 1 point on a share nine times in ten, but another choice of orbitals often changes a share by 10 to 60% of itself, and typically moves a centre by 0.1 eV, or by 0.3 for an early metal's d and 0.7 for a metal's p."}, "notes": ["Our DFT code projects the states on free atoms' orbitals, made orthogonal by Löwdin's method, and our own script averages over energy, so counts and shares are approximate.", "A shell's centre is the mean energy of the middle 80% of its filled states, over all its element's atoms, and its marks are the means around their 10% and 90% points. Its count includes its share of the bonds, so a formally empty shell has one too.", "Energies are from the Fermi level, and states are counted down to −12 eV, or −17 for Ba 5p and Si 3p. A shell may have gaps between its marks, so its centre is a mean and needn't be a level. Weight in a distant band can pull a mark far out, and the centre too.", "Densities of states are of both spins, and are converged to about 5%, except beside narrow peaks and in dips. Those at the Fermi level are averaged over about 0.1 eV, so beside a steep edge they take in its tail.", "The rest of the states lies in shells that aren't named, such as most elements' outer s, or in no orbital, as between the atoms. Most metals' empty p shells aren't projected on, so their neighbours' counts and shares take in part of that weight.", "The empty d shell of Ba is projected on for the shares, and not for the counts.", "The d shell of Ba is wide enough to take in part of the neighbours' states, so its weight at the Fermi level can be too high.", "These states are calculated without spin–orbit coupling, which would split Ba 5p."], "values": {"filled_shells": {"Ba 5p": {"electrons_per_atom": 6.0, "centre_eV": -13.96, "lower_mark_eV": -14.3, "upper_mark_eV": -13.7}, "Pd 4d": {"electrons_per_atom": 9.6, "centre_eV": -2.61, "lower_mark_eV": -3.4, "upper_mark_eV": -1.6}, "Si 3p": {"electrons_per_atom": 3.8, "centre_eV": -1.57, "lower_mark_eV": -4.3, "upper_mark_eV": -0.2}}, "states_at_the_fermi_level_per_eV_per_atom": 0.5, "mean_states_per_eV_per_atom_in_ranges_from_the_fermi_level": {"−1.5 to 0 eV": 0.64, "−0.3 to 0 eV": 0.74, "0 to 0.3 eV": 0.4, "0 to 1.5 eV": 0.75}, "shares_at_the_fermi_level_percent": {"Ba 5d": 40, "Si 3p": 26, "Pd 4d": 14, "the rest": 20}, "states_at_the_fermi_level_per_eV_per_atom_of_its_element": {"Ba 5d": 0.4, "Pd 4d": 0.18, "Si 3p": 1.05}}, "structure": {"cell": {"a": 4.655, "b": 4.704, "c": 11.577}, "sites": [["Ba", "1a", 0, 0, 0], ["Ba", "1b", 0, 0.5, 0.4941], ["Ba", "1c", 0.5, 0, 0.7103], ["Ba", "1d", 0.5, 0.5, 0.2177], ["Pd", "1a", 0, 0, 0.2907], ["Pd", "1b", 0, 0.5, 0.8218], ["Pd", "1c", 0.5, 0, 0.4237], ["Si", "1d", 0.5, 0.5, 0.8981]], "relaxed_in": "r²SCAN", "starting_structure": "a calculated one from the Alexandria database"}, "ground_state": {"method": "r²SCAN", "program": "our DFT code", "energy_above_hull_meV_per_atom": 71, "magnetic_order": "none"}, "notes_on_the_results": {"notes": ["Within 1.5 eV of the Fermi level the density of states, per eV and atom and averaged over about 0.1 eV, is highest (1.38) at +1.30 eV. Within 1.5 eV of the Fermi level it is lowest (0.36) at +0.10 eV."]}, "run_times": {"this_property": ["Our DFT code, r²SCAN single point with density of states, 2 runs (8 atoms, 192 k-points, 1,176-point k-mesh for the density of states): 59 to 62 s each on 16 vCPUs.", "Of these, the runs added for the analysis of the shells (methods run: r²SCAN) used 16 vCPU-minutes.", "Of these, the runs added for the analysis of the Fermi level (methods run: r²SCAN) used 17 vCPU-minutes.", "A calculation may also rest on runs that weren't added for it."]}}